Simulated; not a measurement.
{"formula": "Pd3Au", "space_group": "I4/mmm", "property": "plasma frequency and Fermi velocity", "method": {"name": "r²SCAN", "program": "The DFT code and BoltzTraP2 26.3.1", "known_error": "In our tests on 28 metals, its plasma frequencies missed the measured ones by 13% in the median and were mostly too high, most of all in the magnets Fe and FeSn, at 1.7 and 2.6 times the measured."}, "notes": ["BoltzTraP2 interpolated the bands from 1881 irreducible k-points. The sums over the Fermi surface are at 300 K, without spin–orbit coupling. The plasma frequency is Drude's, unscreened. All electrons are taken to have one mean free path λ, which isn't calculated. Correlations that make electrons heavier are left out.", "These are the figures of the magnetic order that is given, and can change much with that order."], "caution": "The crystal's structure or ground state is in some doubt; see the notes after the results.", "structure": {"cell": {"a": 3.964, "c": 7.928}, "sites": [["Pd", "2a", 0, 0, 0], ["Pd", "4d", 0, 0.5, 0.25], ["Au", "2b", 0, 0, 0.5]], "relaxed_in": "r²SCAN", "starting_structure": "a calculated one from the Alexandria database"}, "values": {"plasma_frequency_eV": 4.78, "rms_fermi_velocity_1e5_m_per_s": 3.49, "resistivity_times_mean_free_path_1e-16_ohm_m2": 10.0, "lowest_plasma_frequency_eV": 4.37, "highest_plasma_frequency_eV": 4.97, "resistivity_times_mean_free_path_along_best_axis_1e-16_ohm_m2": 9.55, "resistivity_times_mean_free_path_along_worst_axis_1e-16_ohm_m2": 11.1, "spin_polarisation_of_current_percent": 1}, "ground_state": {"method": "r²SCAN", "program": "dft", "energy_above_hull_meV_per_atom": 0, "magnetic_order": "ferromagnetic"}, "notes_on_the_results": {"notes": ["The plasma frequency is 4.97 eV in the ab plane and 4.37 along c, with a root mean square of 4.78.", "The resistivity times λ is 9.55 × 10⁻¹⁶ Ω m² in the ab plane and 11.1 along c, with a harmonic mean of 10.0.", "The mean plasma frequency is 3.40 eV for the majority spin and 3.36 eV for the minority spin, which add in squares. In these sums the two spins have 0.18 and 0.94 states per eV and atom, with root-mean-square velocities of 6.15 and 2.68 × 10⁵ m/s. With one relaxation time, the current's spin polarisation is 1%, in favour of the majority spin.", "The remaining notes are on the crystal's structure and ground state.", "DFT often gives a metal weak moments that the real one lacks, so this one's may not be real.", "Spin–orbit coupling takes the ground state's largest spin moment from 0.24 to 0.15 μB."]}, "run_times": {"this_property": ["r²SCAN single point with band energies, 9 runs (4 atoms, 3,456 k-points, spin-polarised): from 13 s (bands at 320 k-points) to 17 s (bands at 725 k-points) on 16 vCPUs (AMD EPYC), summing to 2.2 min.", "BoltzTraP2, band interpolation and Boltzmann transport, 4 runs (4 atoms, 12 bands): from 32 s (114 irreducible k-points) to 59 s (1,881 irreducible k-points) on 4 vCPUs (AMD EPYC), summing to 2.6 min.", "Together these used 46 vCPU-minutes."]}}